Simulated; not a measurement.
{"material": "amorphous Hf₀.₆Ta₀.₄O₁.₃₄N₀.₅₇ on Si", "family": "amorphous insulators on silicon, germanium and other cubic channels", "design": {"channel": "Si", "host": "Hf", "guest": "Ta", "share": 0.4, "nitrogen": 0.3}, "what": "one periodic stack of amorphous Hf₀.₆Ta₀.₄O₁.₃₄N₀.₅₇ and Si(001), with two interfaces", "formula": "Hf24Ta16N28O62Si88", "method": "A stack is periodic, with two abrupt interfaces on Si(001), and has no native oxide, interlayer, hydrogen or fixed charge. The insulator has just enough extra anions to take the electrons of the faces' cut bonds. The insulator was melted and quenched between the faces by the learned potential PET-MAD, with every mass set to 25 u, under restraints that keep the channel whole, its back bonds free of anions, the anions apart and the film unpolarised. Then r²SCAN relaxed it for up to about eight steps at one k-point, with the channel's inner planes held, and lined up the two sides by the potentials at their atoms. The insulator's edges are medians over 6 cells of the glass alone, which PET-MAD quenched and r²SCAN relaxed. They are from PBE0 with 1/ε∞ of exact exchange, in one snapshot of PET-MAD's zero-point and 300 K vibrations. The channel's edges are HSE06's at r²SCAN's lattice, with the valence edge raised as spin–orbit coupling raises r²SCAN's. The code is our DFT code, but for the channel's lattice and spin–orbit shift and the glass's ε∞, which are VASP's.", "check_against_measurements": {"summary": "This method failed its check, against internal photoemission from one group on 12 channels and photoemission from seven groups on silicon. Between channels, a change in the insulator's conduction edge over the channel's valence edge was 0.68 eV off (root mean square), where 0.5 was allowed and predicting no change gives 0.70. A change of insulator was 0.69 eV off for electrons, against 0.64, and 0.87 for holes, against 0.92. Without silica, both were about twice as far off as predicting no change. Against internal photoemission, the conduction edges of insulators other than silica lay 0.5 eV too low on silicon, on average, and 0.5 eV too high on germanium. Barriers for holes were 0.7 eV too high on average, and Al₂O₃'s and HfO₂'s on silicon 0.9 to 2.3 eV too high. Nine of the alloy channels weren't compared, SiGe among them. The channel's gap, which the barrier for electrons subtracts, is unchecked, as are the density, the permittivity and the bonds.", "properties": {}}, "caveats": ["The potential feels no long-range field, and it sets where the ions near the interface end up, and so the interface's dipole. Melting eight pairs again in r²SCAN moved their mean barriers by up to 0.7 eV, and the standard errors leave that out.", "A stack has a gap if r²SCAN gives it over 0.3 eV at its one k-point. The others are averaged in, and the mean is unsound if they are the majority.", "By our own rule, a cell is partly crystallised if its cations' strongest Bragg peak is over half a perfect crystal's. Glassy ones have 0.15 to 0.4 of it, and some lie between.", "The hybrid's gaps of these glasses can miss those of real films by about 2 eV either way. Silica's is 9.9 eV against a measured 8.9 (Afanas'ev and Stesmans, 2000)."], "against_photoemission": "This very pair wasn't compared. In the check's HfO₂ on Si, the insulator's conduction edge over the channel's valence edge is 0.65 eV below the median of 3 series of measurements (whose values span 0.1 eV), and the barrier for holes is 1.12 eV above the median of 6 series of measurements (whose values span 0.6 eV). In the check's Hf₀.₇Si₀.₃O₂ on Si, the insulator's conduction edge over the channel's valence edge is 0.37 eV below the median of 2 series of measurements (whose values span 0.5 eV), and the barrier for holes is 1.20 eV above the median of 2 series of measurements (whose values span 0.6 eV). In the check's Hf₀.₉Si₀.₁O₂ on Si, the insulator's conduction edge over the channel's valence edge is 0.25 eV below one group's measured value, and the barrier for holes is 0.63 eV above one group's measured value. Nitrogen moves the valence edge, and this design may miss by another amount.", "this_stack": {"electron_barrier_ev": 1.028, "hole_barrier_ev": 1.963, "r2scan_gap_at_one_k_point_ev": 0.515}, "mean_of_all_stacks": {"electron_barrier_ev": 0.429, "hole_barrier_ev": 2.562, "percent_with_a_gap": 100.0}, "partly_crystallised": false, "strongest_bragg_peak_of_the_cations": 0.185, "mean_atom_of_the_channel_faces": {"bonds_to_insulator_anions": 1.938, "bonds_to_insulator_cations": 0.0, "bonds_along_the_face": 0.0, "share_with_under_four_bonds": 0.062}, "largest_force_left_ev_angstrom": 0.087, "quench_ps": 13.8, "structure_from_learned_potential": {"lattice_angstrom": [[10.88, 0.0, 0.0], [0.0, 10.88, 0.0], [0.0, 0.0, 31.002]], "sites_fractional": [["Si", 0.9624, 0.9926, 0.441], ["Si", 0.2917, 0.2654, 0.4437], ["Si", 0.9775, 0.4327, 0.4462], ["Si", 0.2519, 0.7727, 0.431], ["Si", 0.5454, 0.0524, 0.4393], ["Si", 0.7538, 0.2553, 0.4275], ["Si", 0.4808, 0.4786, 0.4455], ["Si", 0.7698, 0.7717, 0.4426], ["Si", 0.1344, 0.3631, 0.3983], ["Si", 0.3913, 0.1381, 0.3937], ["Si", 0.1106, 0.8879, 0.3951], ["Si", 0.3751, 0.6223, 0.3989], ["Si", 0.6209, 0.3897, 0.3937], ["Si", 0.8727, 0.1206, 0.3883], ["Si", 0.6298, 0.8817, 0.3984], ["Si", 0.8833, 0.6157, 0.4042], ["Si", 0.0064, 0.2501, 0.3506], ["Si", 0.2555, 0.0061, 0.353], ["Si", 0.9971, 0.7448, 0.3536], ["Si", 0.2472, 0.4997, 0.3533], ["Si", 0.5071, 0.2585, 0.3487], ["Si", 0.7455, 0.9953, 0.3486], ["Si", 0.5005, 0.7531, 0.3542], ["Si", 0.7561, 0.5088, 0.3529], ["Si", 0.125, 0.125, 0.3071], ["Si", 0.375, 0.375, 0.3071], ["Si", 0.125, 0.625, 0.3071], ["Si", 0.375, 0.875, 0.3071], ["Si", 0.625, 0.125, 0.3071], ["Si", 0.875, 0.375, 0.3071], ["Si", 0.625, 0.625, 0.3071], ["Si", 0.875, 0.875, 0.3071], ["Si", 0.0, 0.0, 0.2632], ["Si", 0.25, 0.25, 0.2632], ["Si", 0.0, 0.5, 0.2632], ["Si", 0.25, 0.75, 0.2632], ["Si", 0.5, 0.0, 0.2632], ["Si", 0.75, 0.25, 0.2632], ["Si", 0.5, 0.5, 0.2632], ["Si", 0.75, 0.75, 0.2632], ["Si", 0.125, 0.375, 0.2193], ["Si", 0.375, 0.125, 0.2193], ["Si", 0.125, 0.875, 0.2193], ["Si", 0.375, 0.625, 0.2193], ["Si", 0.625, 0.375, 0.2193], ["Si", 0.875, 0.125, 0.2193], ["Si", 0.625, 0.875, 0.2193], ["Si", 0.875, 0.625, 0.2193], ["Si", 0.0, 0.25, 0.1755], ["Si", 0.25, 0.0, 0.1755], ["Si", 0.0, 0.75, 0.1755], ["Si", 0.25, 0.5, 0.1755], ["Si", 0.5, 0.25, 0.1755], ["Si", 0.75, 0.0, 0.1755], ["Si", 0.5, 0.75, 0.1755], ["Si", 0.75, 0.5, 0.1755], ["Si", 0.125, 0.125, 0.1316], ["Si", 0.375, 0.375, 0.1316], ["Si", 0.125, 0.625, 0.1316], ["Si", 0.375, 0.875, 0.1316], ["Si", 0.625, 0.125, 0.1316], ["Si", 0.875, 0.375, 0.1316], ["Si", 0.625, 0.625, 0.1316], ["Si", 0.875, 0.875, 0.1316], ["Si", 0.9999, 0.0016, 0.0894], ["Si", 0.2435, 0.2538, 0.0856], ["Si", 0.9966, 0.5048, 0.0857], ["Si", 0.256, 0.7405, 0.0894], ["Si", 0.4966, 0.0064, 0.0863], ["Si", 0.7423, 0.2563, 0.0871], ["Si", 0.5079, 0.4971, 0.087], ["Si", 0.7443, 0.7497, 0.088], ["Si", 0.1232, 0.3854, 0.0396], ["Si", 0.3643, 0.1263, 0.0405], ["Si", 0.1205, 0.8618, 0.0504], ["Si", 0.3873, 0.6224, 0.0443], ["Si", 0.6232, 0.3775, 0.0373], ["Si", 0.8754, 0.1336, 0.048], ["Si", 0.6258, 0.8794, 0.0443], ["Si", 0.8579, 0.622, 0.0418], ["Si", 0.9787, 0.265, 0.9999], ["Si", 0.2561, 0.9612, 0.0048], ["Si", 0.964, 0.7775, 0.0058], ["Si", 0.2719, 0.499, 0.9976], ["Si", 0.4639, 0.2771, 0.997], ["Si", 0.7736, 0.9912, 0.0052], ["Si", 0.4839, 0.7747, 0.0004], ["Si", 0.7706, 0.4787, 0.989], ["N", 0.3072, 0.8105, 0.8837], ["O", 0.2724, 0.1639, 0.8317], ["O", 0.0543, 0.8987, 0.8941], ["Ta", 0.1531, 0.9422, 0.5966], ["Ta", 0.3056, 0.9369, 0.7634], ["Hf", 0.228, 0.1309, 0.6857], ["Hf", 0.6434, 0.4365, 0.8908], ["O", 0.2981, 0.8552, 0.4711], ["N", 0.1775, 0.3034, 0.6965], ["O", 0.7882, 0.1784, 0.5346], ["Ta", 0.3366, 0.298, 0.9155], ["Hf", 0.1757, 0.748, 0.9292], ["N", 0.091, 0.0466, 0.6452], ["Hf", 0.1186, 0.1737, 0.7993], ["N", 0.2552, 0.8193, 0.7181], ["O", 0.802, 0.8279, 0.7951], ["O", 0.03, 0.7808, 0.8127], ["Ta", 0.409, 0.4445, 0.5364], ["Hf", 0.6443, 0.4511, 0.7712], ["N", 0.51, 0.541, 0.5785], ["N", 0.7449, 0.5335, 0.9382], ["O", 0.4974, 0.5925, 0.8766], ["N", 0.5638, 0.0783, 0.5875], ["N", 0.8991, 0.9117, 0.9827], ["N", 0.5133, 0.8578, 0.7404], ["Ta", 0.0366, 0.4124, 0.7393], ["O", 0.0193, 0.2625, 0.8484], ["N", 0.5195, 0.9937, 0.8899], ["O", 0.846, 0.7573, 0.8774], ["O", 0.2055, 0.3846, 0.8936], ["O", 0.8737, 0.8771, 0.4549], ["O", 0.597, 0.7856, 0.8412], ["Hf", 0.6122, 0.6665, 0.5388], ["N", 0.2816, 0.0032, 0.5596], ["Hf", 0.1832, 0.7116, 0.6726], ["Hf", 0.6118, 0.1528, 0.5296], ["N", 0.0107, 0.1832, 0.9535], ["N", 0.0998, 0.6474, 0.8812], ["O", 0.6159, 0.4551, 0.7043], ["O", 0.144, 0.543, 0.7084], ["N", 0.7212, 0.2601, 0.8938], ["N", 0.7714, 0.6983, 0.5754], ["Hf", 0.7385, 0.3191, 0.6858], ["Ta", 0.2551, 0.4423, 0.6682], ["O", 0.9568, 0.7252, 0.7246], ["Hf", 0.8304, 0.1237, 0.7706], ["N", 0.5076, 0.2203, 0.948], ["O", 0.408, 0.3674, 0.647], ["O", 0.6701, 0.041, 0.7455], ["Hf", 0.6171, 0.9184, 0.8014], ["Ta", 0.5133, 0.2207, 0.62], ["Hf", 0.0968, 0.4532, 0.8429], ["O", 0.0041, 0.7044, 0.9605], ["N", 0.2412, 0.1518, 0.4766], ["O", 0.0495, 0.4125, 0.4926], ["O", 0.2384, 0.6059, 0.9625], ["O", 0.9712, 0.2487, 0.7558], ["N", 0.9863, 0.6857, 0.6435], ["N", 0.2591, 0.5627, 0.8244], ["O", 0.0368, 0.28, 0.5623], ["Ta", 0.3181, 0.0152, 0.4989], ["Ta", 0.6188, 0.1219, 0.9173], ["O", 0.5307, 0.2943, 0.556], ["O", 0.675, 0.6602, 0.6587], ["Hf", 0.4151, 0.6998, 0.7363], ["N", 0.3503, 0.3758, 0.9748], ["N", 0.9853, 0.5231, 0.7886], ["O", 0.762, 0.6072, 0.7512], ["Ta", 0.4236, 0.5063, 0.8285], ["O", 0.1567, 0.3565, 0.7873], ["Hf", 0.6806, 0.8102, 0.6194], ["O", 0.4581, 0.3686, 0.8769], ["Ta", 0.9164, 0.0478, 0.6609], ["Ta", 0.543, 0.0069, 0.7062], ["Hf", 0.4982, 0.7841, 0.8928], ["O", 0.2104, 0.9337, 0.8176], ["O", 0.8778, 0.3679, 0.9806], ["O", 0.8162, 0.9306, 0.6336], ["O", 0.3299, 0.7625, 0.7907], ["O", 0.4876, 0.3757, 0.7933], ["O", 0.6981, 0.4771, 0.8337], ["Ta", 0.1975, 0.74, 0.8348], ["Ta", 0.9469, 0.7065, 0.5844], ["O", 0.1781, 0.0643, 0.7458], ["O", 0.8913, 0.0586, 0.8941], ["O", 0.4403, 0.9907, 0.8058], ["O", 0.5982, 0.1655, 0.674], ["O", 0.1657, 0.9504, 0.9614], ["O", 0.2903, 0.1332, 0.9139], ["Hf", 0.3372, 0.0185, 0.8631], ["N", 0.3897, 0.3682, 0.4687], ["N", 0.4935, 0.0349, 0.4916], ["O", 0.5303, 0.5417, 0.491], ["O", 0.9755, 0.0489, 0.8055], ["O", 0.6562, 0.1587, 0.4552], ["O", 0.6388, 0.3573, 0.6301], ["O", 0.7293, 0.2843, 0.7523], ["O", 0.5414, 0.7433, 0.9539], ["Hf", 0.909, 0.6226, 0.9097], ["O", 0.2741, 0.5455, 0.5275], ["O", 0.994, 0.0721, 0.4833], ["O", 0.0166, 0.5797, 0.5555], ["N", 0.3679, 0.5978, 0.6787], ["O", 0.5433, 0.9112, 0.6543], ["O", 0.8513, 0.1998, 0.6525], ["O", 0.2978, 0.338, 0.5633], ["Hf", 0.5315, 0.5184, 0.6443], ["O", 0.5055, 0.5955, 0.7805], ["Ta", 0.9027, 0.6852, 0.7787], ["Hf", 0.4322, 0.9384, 0.5996], ["Hf", 0.136, 0.4339, 0.5548], ["O", 0.6984, 0.7265, 0.4847], ["O", 0.8969, 0.0279, 0.7189], ["Hf", 0.9111, 0.2639, 0.8996], ["O", 0.9434, 0.4499, 0.8872], ["O", 0.1721, 0.4897, 0.62], ["O", 0.7069, 0.0524, 0.9632], ["O", 0.3688, 0.1211, 0.6389], ["O", 0.7475, 0.0377, 0.8242], ["O", 0.3632, 0.8635, 0.9893], ["N", 0.8937, 0.4379, 0.6977], ["O", 0.0247, 0.8598, 0.5675], ["Hf", 0.8483, 0.615, 0.6864], ["Hf", 0.9462, 0.2312, 0.5113], ["N", 0.8603, 0.3296, 0.4582], ["Ta", 0.9995, 0.0065, 0.94], ["Hf", 0.9037, 0.9154, 0.8451], ["N", 0.5422, 0.8103, 0.5732], ["N", 0.2568, 0.8325, 0.6245], ["O", 0.3873, 0.0685, 0.7216]]}, "structure_after_r2scan": {"lattice_angstrom": [[10.88, 0.0, 0.0], [0.0, 10.88, 0.0], [0.0, 0.0, 31.002]], "sites_fractional": [["Si", 0.9628, 0.9896, 0.4391], ["Si", 0.2901, 0.2652, 0.4429], ["Si", 0.9761, 0.4312, 0.4455], ["Si", 0.257, 0.7775, 0.4281], ["Si", 0.5453, 0.0516, 0.4387], ["Si", 0.7529, 0.2537, 0.4267], ["Si", 0.4827, 0.4776, 0.4445], ["Si", 0.7697, 0.7712, 0.4408], ["Si", 0.1327, 0.3634, 0.3985], ["Si", 0.3906, 0.1376, 0.3936], ["Si", 0.1095, 0.8869, 0.3935], ["Si", 0.377, 0.6208, 0.3983], ["Si", 0.6211, 0.3889, 0.3933], ["Si", 0.8725, 0.1199, 0.3878], ["Si", 0.6298, 0.8821, 0.398], ["Si", 0.882, 0.6144, 0.404], ["Si", 0.0064, 0.2499, 0.3504], ["Si", 0.2566, 0.0058, 0.3523], ["Si", 0.9953, 0.7429, 0.3528], ["Si", 0.2465, 0.4988, 0.3528], ["Si", 0.507, 0.2578, 0.3483], ["Si", 0.7457, 0.9952, 0.3481], ["Si", 0.501, 0.7542, 0.3535], ["Si", 0.7559, 0.508, 0.3523], ["Si", 0.125, 0.125, 0.3071], ["Si", 0.375, 0.375, 0.3071], ["Si", 0.125, 0.625, 0.3071], ["Si", 0.375, 0.875, 0.3071], ["Si", 0.625, 0.125, 0.3071], ["Si", 0.875, 0.375, 0.3071], ["Si", 0.625, 0.625, 0.3071], ["Si", 0.875, 0.875, 0.3071], ["Si", 0.0, 0.0, 0.2632], ["Si", 0.25, 0.25, 0.2632], ["Si", 0.0, 0.5, 0.2632], ["Si", 0.25, 0.75, 0.2632], ["Si", 0.5, 0.0, 0.2632], ["Si", 0.75, 0.25, 0.2632], ["Si", 0.5, 0.5, 0.2632], ["Si", 0.75, 0.75, 0.2632], ["Si", 0.125, 0.375, 0.2193], ["Si", 0.375, 0.125, 0.2193], ["Si", 0.125, 0.875, 0.2193], ["Si", 0.375, 0.625, 0.2193], ["Si", 0.625, 0.375, 0.2193], ["Si", 0.875, 0.125, 0.2193], ["Si", 0.625, 0.875, 0.2193], ["Si", 0.875, 0.625, 0.2193], ["Si", 0.0, 0.25, 0.1755], ["Si", 0.25, 0.0, 0.1755], ["Si", 0.0, 0.75, 0.1755], ["Si", 0.25, 0.5, 0.1755], ["Si", 0.5, 0.25, 0.1755], ["Si", 0.75, 0.0, 0.1755], ["Si", 0.5, 0.75, 0.1755], ["Si", 0.75, 0.5, 0.1755], ["Si", 0.125, 0.125, 0.1316], ["Si", 0.375, 0.375, 0.1316], ["Si", 0.125, 0.625, 0.1316], ["Si", 0.375, 0.875, 0.1316], ["Si", 0.625, 0.125, 0.1316], ["Si", 0.875, 0.375, 0.1316], ["Si", 0.625, 0.625, 0.1316], ["Si", 0.875, 0.875, 0.1316], ["Si", 0.0004, 0.0007, 0.0894], ["Si", 0.2446, 0.2525, 0.0855], ["Si", 0.9976, 0.5032, 0.0857], ["Si", 0.2558, 0.7408, 0.0893], ["Si", 0.4971, 0.0051, 0.0865], ["Si", 0.7434, 0.2558, 0.0872], ["Si", 0.5081, 0.497, 0.0873], ["Si", 0.7451, 0.7483, 0.088], ["Si", 0.1236, 0.3829, 0.0393], ["Si", 0.3658, 0.1246, 0.0401], ["Si", 0.1209, 0.861, 0.0498], ["Si", 0.3864, 0.6215, 0.0446], ["Si", 0.6238, 0.3772, 0.0373], ["Si", 0.876, 0.1323, 0.048], ["Si", 0.626, 0.8778, 0.0444], ["Si", 0.8597, 0.6209, 0.0415], ["Si", 0.9794, 0.2623, 0.9994], ["Si", 0.2575, 0.9595, 0.0045], ["Si", 0.9661, 0.7755, 0.0049], ["Si", 0.2727, 0.4962, 0.998], ["Si", 0.4658, 0.2748, 0.997], ["Si", 0.7746, 0.9897, 0.0055], ["Si", 0.4841, 0.7723, 0.0008], ["Si", 0.7721, 0.4773, 0.9888], ["N", 0.3102, 0.8068, 0.8832], ["O", 0.2768, 0.1562, 0.8292], ["O", 0.0553, 0.8973, 0.8937], ["Ta", 0.1566, 0.936, 0.5954], ["Ta", 0.3113, 0.9331, 0.7635], ["Hf", 0.2314, 0.1216, 0.6846], ["Hf", 0.6461, 0.4334, 0.8901], ["O", 0.2974, 0.8554, 0.4696], ["N", 0.1829, 0.2936, 0.6951], ["O", 0.7917, 0.1742, 0.5327], ["Ta", 0.3399, 0.2976, 0.9155], ["Hf", 0.1784, 0.7445, 0.9291], ["N", 0.0941, 0.0399, 0.6441], ["Hf", 0.122, 0.1699, 0.7976], ["N", 0.2633, 0.8143, 0.7172], ["O", 0.8063, 0.8248, 0.7932], ["O", 0.035, 0.7761, 0.8117], ["Ta", 0.412, 0.4408, 0.5348], ["Hf", 0.6482, 0.4455, 0.7702], ["N", 0.5131, 0.5379, 0.5772], ["N", 0.7488, 0.5296, 0.9374], ["O", 0.501, 0.5917, 0.8751], ["N", 0.5659, 0.0758, 0.5862], ["N", 0.9006, 0.9104, 0.9831], ["N", 0.5207, 0.8523, 0.7389], ["Ta", 0.0392, 0.409, 0.7388], ["O", 0.0242, 0.2564, 0.8475], ["N", 0.518, 0.991, 0.8921], ["O", 0.8523, 0.7482, 0.8744], ["O", 0.2086, 0.3815, 0.8931], ["O", 0.8741, 0.8754, 0.4538], ["O", 0.6061, 0.7883, 0.8431], ["Hf", 0.6176, 0.6634, 0.5376], ["N", 0.2852, 0.0, 0.559], ["Hf", 0.193, 0.7088, 0.6716], ["Hf", 0.6152, 0.1497, 0.5287], ["N", 0.0105, 0.1821, 0.9524], ["N", 0.1049, 0.6444, 0.8809], ["O", 0.6193, 0.4522, 0.7037], ["O", 0.1476, 0.5342, 0.7074], ["N", 0.7234, 0.258, 0.8926], ["N", 0.776, 0.6939, 0.5742], ["Hf", 0.7418, 0.3156, 0.6847], ["Ta", 0.256, 0.4349, 0.6671], ["O", 0.9626, 0.7192, 0.7243], ["Hf", 0.8343, 0.1185, 0.7691], ["N", 0.5117, 0.2202, 0.9479], ["O", 0.4111, 0.3653, 0.6455], ["O", 0.6738, 0.0368, 0.7438], ["Hf", 0.6243, 0.9087, 0.7987], ["Ta", 0.5166, 0.2181, 0.6191], ["Hf", 0.101, 0.4482, 0.8419], ["O", 0.0052, 0.704, 0.9592], ["N", 0.2397, 0.1536, 0.4771], ["O", 0.0505, 0.408, 0.4915], ["O", 0.239, 0.6018, 0.9625], ["O", 0.975, 0.2439, 0.7548], ["N", 0.9874, 0.6818, 0.6426], ["N", 0.2629, 0.5597, 0.8231], ["O", 0.043, 0.2695, 0.5603], ["Ta", 0.3174, 0.0162, 0.4981], ["Ta", 0.6211, 0.1199, 0.9173], ["O", 0.5353, 0.2916, 0.5548], ["O", 0.6776, 0.6558, 0.6579], ["Hf", 0.4212, 0.6951, 0.735], ["N", 0.3523, 0.3735, 0.9753], ["N", 0.9876, 0.5166, 0.7875], ["O", 0.7664, 0.604, 0.7505], ["Ta", 0.4276, 0.5036, 0.8276], ["O", 0.1612, 0.3526, 0.7866], ["Hf", 0.6873, 0.8052, 0.6185], ["O", 0.4616, 0.3668, 0.8767], ["Ta", 0.9191, 0.0457, 0.6596], ["Ta", 0.5473, 0.0034, 0.7044], ["Hf", 0.502, 0.7824, 0.8933], ["O", 0.2144, 0.9271, 0.8173], ["O", 0.8785, 0.3662, 0.9812], ["O", 0.8207, 0.928, 0.6319], ["O", 0.334, 0.7578, 0.7892], ["O", 0.492, 0.3721, 0.7927], ["O", 0.7015, 0.473, 0.8329], ["Ta", 0.203, 0.7359, 0.8344], ["Ta", 0.9521, 0.7003, 0.5832], ["O", 0.1828, 0.0574, 0.7451], ["O", 0.8904, 0.0547, 0.8934], ["O", 0.4456, 0.9811, 0.8059], ["O", 0.6019, 0.1616, 0.6726], ["O", 0.1669, 0.9517, 0.9609], ["O", 0.2945, 0.1334, 0.9125], ["Hf", 0.3407, 0.0143, 0.8628], ["N", 0.3913, 0.3674, 0.4671], ["N", 0.4925, 0.0339, 0.4908], ["O", 0.5357, 0.537, 0.49], ["O", 0.9795, 0.0435, 0.8042], ["O", 0.6554, 0.1575, 0.4541], ["O", 0.6427, 0.355, 0.6292], ["O", 0.7329, 0.2799, 0.751], ["O", 0.5425, 0.739, 0.9543], ["Hf", 0.9127, 0.6177, 0.9088], ["O", 0.2758, 0.5408, 0.5273], ["O", 0.9977, 0.0671, 0.4817], ["O", 0.0176, 0.5693, 0.5558], ["N", 0.3681, 0.5955, 0.677], ["O", 0.5488, 0.9064, 0.6528], ["O", 0.8553, 0.1981, 0.6514], ["O", 0.3027, 0.3307, 0.5612], ["Hf", 0.5347, 0.5151, 0.6427], ["O", 0.5104, 0.5931, 0.7802], ["Ta", 0.9075, 0.6811, 0.7783], ["Hf", 0.4373, 0.9337, 0.5981], ["Hf", 0.1389, 0.4249, 0.5535], ["O", 0.6976, 0.7282, 0.4833], ["O", 0.9014, 0.0231, 0.7176], ["Hf", 0.9131, 0.2605, 0.8979], ["O", 0.9476, 0.4455, 0.8859], ["O", 0.1715, 0.4754, 0.6186], ["O", 0.7084, 0.0504, 0.9632], ["O", 0.3745, 0.1165, 0.6388], ["O", 0.7501, 0.0321, 0.8225], ["O", 0.3638, 0.8612, 0.9883], ["N", 0.8974, 0.4343, 0.6966], ["O", 0.0324, 0.8515, 0.5648], ["Hf", 0.8514, 0.6112, 0.6862], ["Hf", 0.9499, 0.2264, 0.5092], ["N", 0.8603, 0.3276, 0.4571], ["Ta", 0.0001, 0.0048, 0.9395], ["Hf", 0.9073, 0.9125, 0.844], ["N", 0.5494, 0.8073, 0.5723], ["N", 0.2625, 0.8286, 0.6234], ["O", 0.3926, 0.0624, 0.7215]]}, "definitions": "The barrier for holes is the channel's valence edge less the insulator's, and that for electrons is the insulator's conduction edge less the channel's. By our own rule, the glass's valence edge passes over one filled level for every 20 anions, which in oxides usually puts it 0.2 to 0.7 eV under the highest, and with nitrogen can put it further. Its conduction edge passes over up to as many empty levels that are spread over fewer than ten atoms.", "run_times": ["r²SCAN and HSE06 on the channel's crystal in our DFT code (8 atoms): 26 s on 16 vCPUs (Intel Xeon).", "melt, quench and vibrations of the glass with PET-MAD, 6 runs (102 atoms): 3,361 to 5,894 s each on 4 vCPUs (AMD EPYC).", "r²SCAN relaxation of the glass in our DFT code, 6 runs (102 atoms): 476 to 1,378 s each on 16 vCPUs (Intel Xeon).", "levels of the glass in our DFT code, once with HSE06 and twice with dielectric-dependent PBE0, 6 runs (102 atoms): 443 to 1,097 s each on 16 vCPUs (AMD EPYC, Intel Xeon).", "melt and quench of the insulator on the channel with PET-MAD, 10 runs (218 atoms): 842 to 1,650 s each on 16 vCPUs (AMD EPYC, Intel Xeon).", "r²SCAN relaxation of the stack in our DFT code, 10 runs (218 atoms): 162 to 438 s each on 16 vCPUs (AMD EPYC, Intel Xeon)."]}